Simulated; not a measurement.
{"formula": "MgTiO3", "space_group": "R-3", "property": "relaxed structure and ground state", "method": {"name": "r²SCANh", "program": "dft", "in_general": "The crystal is relaxed with density functional theory in a plane-wave PAW code, using r²SCANh, a hybrid of r²SCAN with a tenth of exact exchange, with spin. DFT starts from a learned potential's guess (PET-MAD or PET-OMat) where that lies near the starting structure, and from the starting structure too where the guess goes far. A few collinear magnetic orders are tried wherever a moment survives, and the relaxation keeps the starting symmetry unless such an order lowers it. All this is at 0 K, for perfectly ordered crystals, without zero-point energy, spin–orbit coupling, a Hubbard U or long-range dispersion forces. Here r²SCAN relaxes each crystal first and searches its magnetic orders. r²SCANh then relaxes it again on a coarser k-mesh, and its energy is corrected to the usual mesh by the change that r²SCAN shows between the two. That leaves an error of about 2 meV per atom in an insulator, and up to 20 in a metal. Where both functionals give a crystal no moments and a gap of over 0.15 eV, and r²SCAN shows that the coarser mesh displaces its structure, that is corrected in the same way."}, "structure": {"cell": {"a": 5.04, "c": 13.843}, "sites": [["Mg", "6c", 0, 0, 0.1453], ["Ti", "6c", 0, 0, 0.3558], ["O", "18f", 0.0176, 0.3719, 0.9201]], "relaxed_in": "r²SCANh", "starting_structure": "a measured one from the Crystallography Open Database", "before_relaxation": {"space_group": "R-3", "cell": {"a": 5.054, "c": 13.898}, "sites": [["Mg", "6c", 0, 0, 0.1444], ["Ti", "6c", 0, 0, 0.355], ["O", "18f", 0.0174, 0.3726, 0.9203]]}}, "values": {"volume_Å3_per_atom": 10.15, "density_g_per_cm3": 3.93, "band_gap_eV": 5.02, "least_direct_gap_eV": 5.04, "magnetic_order": "none"}, "measured": ["Measured at an unlisted temperature: a = 5.054 Å and c = 13.898 Å (Yamanaka, American Mineralogist, 2005; COD 9003758). The relaxed volume is 0.9% smaller. In the measured cell, the relaxed fractional coordinates put every atom within 0.02 Å of its measured place."], "notes_on_the_results": {"notes": ["Relaxed MgTiO₃: space group R-3, 10 atoms in the primitive cell, 10.15 Å³ per atom, 3.93 g/cm³", "Neighbours: Mg has 6 O (3 at 2.04 and 3 at 2.15 Å) [MgO₆ octahedron, angles 77 to 102°]. Ti has 6 O (3 at 1.86 and 3 at 2.09 Å) [TiO₆ octahedron, uneven bonds, angles 79 to 103°]. O has 2 Ti at 1.86 and 2.09 Å and 2 Mg at 2.04 and 2.15 Å. The shortest Mg–Ti distance is 2.91 Å, Mg–Mg 2.97 Å and Ti–Ti 2.98 Å.", "Formation energy: −3.273 eV per atom, from hcp Mg (space group P6_3/mmc), hcp Ti (space group P6_3/mmc) and O₂ molecules.", "Magnetism: no moments.", "r²SCAN had relaxed the crystal to 10.23 Å³ per atom.", "Band gap (r²SCANh): 5.02 eV, indirect, from a point near k = (0.43, −0.41, 0.34) to a point near k = (0.17, 0.33, 0.46). At their nearest, the two edges' k-points lie 0.24 Å⁻¹ apart. The least direct gap is 5.04 eV, at a point near k = (0.02, 0.43, 0.33). On this structure r²SCAN's gap is 4.10 eV, and its least direct gap is 4.12 eV. Here k is in the reciprocal axes of the conventional cell."]}, "run_times": {"this_calculation": ["r²SCAN single point, 4 runs (10 atoms): from 2 s (3×3×3 k-mesh) to 23 s (98 k-points, spin-polarised) on 4 vCPUs (Intel Xeon), summing to 38 s.", "r²SCAN relaxation (10 atoms, 98 k-points, 6 steps): 11 s on 4 vCPUs (Intel Xeon).", "r²SCANh relaxation (10 atoms, 3×3×3 k-mesh, 4 steps): 15 s on 16 vCPUs (Intel Xeon).", "r²SCAN single point with band energies, 3 runs (10 atoms, 98 k-points): from 4 s (bands at 30 k-points) to 7 s (bands at 92 k-points) on 4 vCPUs (Intel Xeon), summing to 17 s.", "r²SCANh single point with band energies (10 atoms, 4×4×4 k-mesh, bands at 4 k-points): 93 s on 16 vCPUs (Intel Xeon).", "Together these used 33 vCPU-minutes."]}}